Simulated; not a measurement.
{"formula": "Ag4AuSe2", "space_group": "Cc", "property": "Mössbauer parameters", "of": {"nucleus": "197Au"}, "method": {"name": "r²SCAN", "program": "dft", "known_error": "Those of linear gold(I) were 11 to 38% too small, and those of square-planar gold(III) up to 1.9 mm/s off, most of all where the measured one is near zero."}, "notes": ["Spin–orbit coupling is left out, which can move the gradients at and beside Au. In our tests it moved some heavy elements' by next to nothing, and Bi's in Bi₂Se₃ by over half."], "values": {"sites": {"Au": {"isomer_shift_mm_per_s": null, "quadrupole_splitting_mm_per_s": -2.44, "Vzz_1e21_V_per_m2": -23.0, "asymmetry": 0.12, "Vzz_axis": "towards a neighbouring Se"}}}, "structure": {"cell": {"a": 8.602, "b": 11.944, "c": 6.847, "beta": 126.24}, "sites": [["Ag", "4a", 0, 0.0201, 0], ["Ag", "4a", 0.1084, 0.1827, 0.7763], ["Ag", "4a", 0.1292, 0.3812, 0.3686], ["Ag", "4a", 0.3299, 0.1866, 0.3179], ["Au", "4a", 0.2274, 0.3861, 0.0382], ["Se", "4a", 0.0119, 0.1622, 0.2992], ["Se", "4a", 0.4547, 0.0744, 0.0863]], "relaxed_in": "r²SCAN", "starting_structure": "a calculated one from the Alexandria database"}, "ground_state": {"method": "r²SCAN", "program": "dft", "energy_above_hull_meV_per_atom": 101, "magnetic_order": "none"}, "notes_on_the_results": {"notes": ["The parameters are for atoms at rest. Velocities are for the γ ray of 77.3 keV. The splitting has the sign of eQVzz, for the ground level's tabulated quadrupole moment Q of +547 mb (Stone, IAEA, INDC(NDS)-0833, 2021).", "At Au the isomer shift comes out as +1.63 mm/s.", "By Löwdin's projections in the DFT code, Au's d orbitals hold 9.79 electrons, and dxy + dx²−y² − (dxz + dyz)/2 − dz² is +0.07, with z along the axis of Vzz. These counts move charge from anions to cations, so they compare only between sites with like neighbours, and to about 0.03 electron. A positive imbalance makes Vzz more positive, but uneven p orbitals, which aren't counted, often outweigh it.", "The isomer shift is against a source in Pt, from the density at the nucleus by a straight line that is fitted to the measured shifts of 12 sites. It misses those by nearly a fifth of their range, so the shift isn't given as a value."]}, "run_times": {"this_property": ["r²SCAN single point with electric field gradients (14 atoms, 720 k-points): 69 s on 16 vCPUs (Intel Xeon).", "r²SCAN single point with electric field gradients on a coarser k-mesh as a check (14 atoms, 360 k-points): 2.6 min on 4 vCPUs (Intel Xeon).", "r²SCAN single point (14 atoms, 360 k-points): 3.4 min on 16 vCPUs (Intel Xeon).", "Together these used 83 vCPU-minutes."]}}